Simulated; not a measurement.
{"material": "amorphous Ge₁₅Te₈₅", "family": "infrared chalcogenide glasses", "design": {"base": "Te", "second": "Ge", "second_percent": 15, "third": null, "third_percent": 0, "fourth": null, "fourth_percent": 0}, "nominal_atomic_percent": {"Ge": 15.0, "Te": 85.0}, "method": "A learned potential (a NEP) cooled 6 melts of about 100 atoms (starting temperature 1200 K) at 0.7 K/ps, under 0.3 GPa, and another, PET-MAD, annealed them. r²SCAN+rVV10 then relaxed each glass's atoms and volume at 0 K. The melts were cooled under a load, which was chosen to bring six trial glasses near their measured densities. So fast a quench leaves more disorder than a real glass has, and the composition may really crystallise or unmix. The cells were relaxed in r²SCAN+rVV10 at one k-point, without spin, first by VASP and then more tightly by our DFT code, which moved a cell's atoms by up to 1.14 Å. The density, the neighbours, the spectrum and HSE06's levels are our DFT code's, of the cells as it left them. The moduli, the formation energy and any dielectric constant are VASP's, of the cells as VASP had left them. A cell counts as relaxed if no force is over 0.15 eV/Å. A learned potential proposes how the ions follow a strain or a field, and directions in which it slides are pinned. That can leave one cell's modulus a fifth too high. The moduli are Voigt's averages, an upper bound. Neighbours are counted within 0.4 Å of the sum of their covalent radii but not across four-membered rings, and their means are over the atoms. The mean bond length averages each kind of bond's median. The formation energy is from the elements' crystals and molecules, whose runs had their own cutoff and k-meshes, with no correction. The electrons' responses are plain r²SCAN's. The spectrum is our DFT code's, of independent electrons on a 2×2×2 mesh, with the empty bands raised by HSE06's shift. Tauc's line is fitted where α is 100,000 to 400,000 per cm. The index is at 1550 nm, from that spectrum alone. The index leaves out the defects' absorption, below the Tauc gap or under 0.25 eV in r²SCAN. A nearly gapless cell's index can be a fifth from the others'. The gap between a cell's HSE06 levels is left out where its gap at Γ in r²SCAN+rVV10 is under 0.25 eV, as such a cell may have a lower state with spin. In plain r²SCAN the mean gap of the cells whose HSE06 gaps are given is 0.45 eV at Γ, but 0.29 eV on the spectrum's mesh, so a gap at Γ can overstate a cell's band gap.", "check_against_measurements": {"summary": "Against measurements on chalcogenide films and glasses, this method's mean error, and its root-mean-square error in a change, were: density 3% low and 4% (32 cases, and 1 with no value); Young's modulus 14% low and 20% (32 cases); index 7% high and 11% (18 cases); dielectric constant κ 4% high and 24% (8 cases, and 2 with no value); Tauc gap 22% low and 29% (27 cases). Over amorphous materials of all sorts, they were 1% high and 2% for 50 bond lengths, and 1% high and 13% for 53 coordination numbers. Between like materials the Tauc gap did no better than predicting no change. There were too few cases to judge dielectric constant κ. No formation energy or thermal conductivity was compared. The check didn't have our DFT code's relaxation, spectra and levels, so the errors with those are untested.", "properties": {"density": {"bar": "met", "least_change_taken_as_resolved": "10%"}, "Young's modulus": {"bar": "missed, with an error in a change of 20%, against a bar of 13% and 44% for predicting no change", "least_change_taken_as_resolved": "22%"}, "refractive index": {"bar": "missed, with an error in a change of 11%, against a bar of 3.5% and 22% for predicting no change", "least_change_taken_as_resolved": "13%"}, "mean bond length": {"bar": "missed, with an error in a change of 2.7% among films, against a bar of 2% and 22% for predicting no change", "least_change_taken_as_resolved": "4%"}, "mean coordination number": {"bar": "missed, with an error in a change of 13% (15% among films), against a bar of 10% and 69% for predicting no change", "least_change_taken_as_resolved": "17%"}}, "failed": {"Tauc gap, between like materials": "an error in a change of 29%, against a bar of 9% and 24% for predicting no change"}}, "density_g_per_cm3": {"mean": 5.541, "standard_error": 0.035, "cells": 6}, "youngs_modulus_gpa": null, "refractive_index": {"mean": 4.577, "standard_error": 0.099, "cells": 6}, "tauc_gap_ev": {"mean": 0.645, "standard_error": 0.016, "cells": 6}, "mean_coordination": {"mean": 2.417, "standard_error": 0.027, "cells": 6}, "mean_bond_length_angstrom": {"mean": 2.741, "standard_error": 0.009, "cells": 6}, "formation_energy_ev_per_atom": {"mean": 0.093, "standard_error": 0.002, "cells": 6}, "reuss_lower_bound_on_youngs_modulus_gpa": null, "neighbours": {"Ge": {"Ge": {"number": 0.044, "median_distance_angstrom": 2.628}, "Te": {"number": 3.678, "median_distance_angstrom": 2.641}}, "Te": {"Ge": {"number": 0.649, "median_distance_angstrom": 2.641}, "Te": {"number": 1.537, "median_distance_angstrom": 2.825}}}, "spectrum": {"note": "Near and below the gap it includes the defect states that so fast a quench leaves. There one cell's transition can dominate, and so coarse a mesh can exaggerate it. Points that those lowest transitions dominate are left out.", "photon_energy_ev": [0.1, 1.1, 1.6, 2.1, 2.6, 3.1, 3.6], "epsilon_2": [0.0, 7.629, 15.58, 18.52, 18.015, 14.924, 11.75]}, "each_cells_hse06_gap_between_levels_at_gamma_ev": [0.761, 0.432, 0.83, 0.512, null, 0.899], "hse06_shift_of_the_spectrum_ev": 0.302, "each_cells_refractive_index": [4.751, 4.179, 4.43, 4.636, 4.578, 4.879], "notes_on_the_results": {"why_null": "Values of youngs_modulus_gpa and reuss_lower_bound_on_youngs_modulus_gpa that aren't known to be sound are left out.", "remarks": ["Cell 1 gave no response to a field. As VASP had left it, its gap in r²SCAN is under 0.25 eV, which is too narrow for a finite field.", "Cell 2 gave no response to a field. As VASP had left it, its gap in r²SCAN is under 0.25 eV, which is too narrow for a finite field.", "Cell 3 gave no response to a field. The electrons didn't reach self-consistency.", "Cell 4 gave no response to a field. The electrons didn't reach self-consistency.", "HSE06's highest filled and lowest empty levels at Γ may be a defect's.", "HSE06's shift is how much further apart it puts the six levels on each side of the gap, on average, than r²SCAN does.", "Tauc's line is fitted to the cells' mean r²SCAN spectrum of independent electrons, raised by HSE06's shift, where α is 100,000 to 400,000 cm⁻¹.", "The cells that have a spectrum have a mean density of 5.541 g/cm³.", "These cells' mean spectrum absorbs at the index's wavelength (α is about 30,000 cm⁻¹), so that figure is the real part."]}, "run_times": ["melt and quench on a learned NEP in LAMMPS, and an anneal on PET-MAD-S 1.6, 6 runs (100 atoms): 1,065 to 1,109 s each on 4 vCPUs (AMD EPYC).", "r²SCAN+rVV10 relaxation in our DFT code, 6 runs (100 atoms): 65 to 520 s each on 8 vCPUs (AMD EPYC, Intel Xeon).", "r²SCAN optical spectrum and HSE06 levels in our DFT code, 6 runs (100 atoms): 127 to 202 s each on 16 vCPUs (AMD EPYC, Intel Xeon)."]}